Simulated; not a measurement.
{"property": "adsorption energy", "adsorbate": "PhSH", "adsorbate_name": "benzenethiol", "adsorbate_formula": "C6H6S", "surface": "amorphous SiO₂ with 4.1 OH per nm²", "series": ["Adsorption of H2S and the thiols, RSH, on amorphous SiO₂ with 4.1 OH per nm², changing the group R", "Adsorption of substituted benzenes on amorphous SiO₂ with 4.1 OH per nm², changing the substituent", "Adsorption of PhSH on hydroxylated amorphous oxides, changing the oxide", "Adsorption of PhSH on the metals, nitrides and oxides that meet in selective deposition, changing the surface", "Adsorption of PhSH on amorphous SiO₂, changing how the surface is ended"], "definition": "The energy of the slab with one adsorbate, less those of the relaxed clean slab and the free adsorbate, so that a negative one means binding. It has no zero-point, thermal or spin–orbit term.", "method": "Plane-wave PAW DFT, with a dipole correction and Gaussian smearing of 0.01 eV, extrapolated to none. r²SCAN+rVV10 relaxed the slabs at a cutoff of 570 eV with the Γ point. rev-vdW-DF2, RPBE-D3, HSE06-D3 and ωB97M-V are self-consistent single points on those structures, at 510 eV (570 for ωB97M-V). D3 is the dftd3 library's, with zero damping for RPBE and Becke–Johnson damping for HSE06. The free adsorbate is in a box, at Γ, relaxed from a conformer that the learned potential OrbMol chose. The DFT code's cutoffs are the middle of a smooth edge, and its single points have its search for lower electronic states. The slab's runs have no spin, and that with the adsorbate was tested for a magnetic state.", "slab": "The slab was cut from a glass that the learned potential PET-MAD-S 1.6 quenched from the melt, and that r²SCAN+rVV10 relaxed to zero stress. Its lower part is held, and the cut bonds there are capped with H or OH. That potential chose which silanols to condense, and annealed the top, and r²SCAN+rVV10 then chose among several forms. Its cell has 60 O, 29 Si and 12 H, and one adsorbate on one side, which is 0.69 per nm².", "search": "The learned potential PET-MAD with D3 and another learned potential proposed poses from 240 starts and 52 further moves. DFT took a few steps in 10 trials, and went on to relax 4. The search was for the whole molecule, and didn't look for its reactions, whose products may lie much lower. Starts were put in contact, so a barrier may lie between the gas and a structure here.", "known_errors": "Against 14 measured energies of small molecules on hydroxylated silica, r²SCAN+rVV10 failed our check. It missed them by 0.51 eV on average (95% of their mean), mostly binding too strongly, and changes between like cases by 0.30 eV (326%). The other methods' errors in the energies were 83% in rev-vdW-DF2, 78% in RPBE-D3, 101% in HSE06-D3 and 93% in ωB97M-V. All but one of those cases set a powder against the best site of a small patch of glass, which has deep hollows and strained Si. They leave out additions across a Si–O bond, by a rule made after the first results. On quartz, the one crystal, r²SCAN+rVV10's error was 5%. In 76 adsorptions of molecules on silicon and, less often, its oxide and nitride, mostly weak ones, the mean differences from our values corrected to CCSD(T) were 8% (0.05 eV) for r²SCAN+rVV10, 10% for rev-vdW-DF2, 12% for ωB97M-V, 15% for RPBE-D3 and 17% for HSE06-D3. In 70 random cases, two searches that were at least as thorough as this one differed by over 0.05 eV in five (by up to 1.2 eV, or about 50%), and in a sixth only one of them found a minimum with the molecule whole. So a lower structure is missed in a few per cent or more. In 25 cases, 1.3 to 2 times the area moved the energy by 0.02 eV on average (1%), and 0.19 at most. In 27 cases on nine crystalline faces, a slab half as thick again moved it by 0.01 eV on average (1%) and 0.08 at most, but on rutile TiO₂(110) the thickness moved it by up to 0.3 eV (12%). ", "notes": ["This is one patch of 1.5 nm² of one glass, whose sites differ from each other and from other patches'. It has strained small rings, and hollows about 5 Å deep.", "The energies here count from a higher, metastable form."], "adsorption_energy_eV": {"r²SCAN+rVV10": -0.94, "rev-vdW-DF2": -0.9, "RPBE-D3": -0.91, "HSE06-D3": -1.11, "ωB97M-V": -0.98}, "agreement": "The 5 functionals agree on the sign. They span 0.21 eV, or 22% of r²SCAN+rVV10's value.", "log10_of_the_desorption_rate_per_s": {"about": "Only an estimate, which takes the binding energy for the barrier. Its prefactor of 1e16 per second is assumed, and could be off by two or three powers of ten. Each 0.1 eV of error in the energy is about another, and r²SCAN+rVV10 mostly binds too strongly, so the true rate is probably higher, and may lie outside the range. A reaction may come first.", "150 °C": {"r²SCAN+rVV10": 5, "range_over_the_functionals": [3, 5]}, "300 °C": {"r²SCAN+rVV10": 8, "range_over_the_functionals": [6, 8]}}, "in_r²SCAN+rVV10": {"geometry": {"about": "A bond here is a distance within 0.4 Å of the sum of two covalent radii, or 0.3 Å with H.", "binding": "No atom of it is within bonding distance of the surface. It donates 1 hydrogen bond and accepts 1 hydrogen bond.", "hydrogen_bonds_ang": [{"surface O–H···S": 2.16}, {"adsorbate S–H···O": 2.22}], "height_of_its_lowest_C_over_the_outermost_O_ang": -1.85, "its_most_changed_bonds_free_and_adsorbed_ang": {"S–C": [[1.762, 1.774]]}, "largest_move_in_the_slab_but_for_H_ang": {"O": 0.09}, "shortest_distance_to_its_periodic_images_ang": 7.81}, "parts_of_the_energy_eV": {"straining_the_slab": 0.06, "straining_the_adsorbate": 0.01, "joining_the_two_in_those_shapes": -1.01}, "rVV10's_term_within_the_whole_eV": -0.49, "bader_charges_e": {"net_on_the_adsorbate's_atoms": 0.08, "at_its_closest_bonds_before_and_after": {"surface H (which had bonds to 1 O)": [0.62, 0.62], "adsorbate S (which had bonds to 1 C and 1 H)": [0.1, 0.02], "adsorbate H (which had bonds to 1 S)": [-0.04, 0.04], "surface O (which had bonds to 1 H and 1 Si)": [-1.44, -1.43]}}, "dipole_of_the_free_adsorbate_debye": 1.03, "shift_of_the_vacuum_level_on_adsorption_eV": 0.07, "other_relaxed_structures": [{"binding": "No atom of it is within bonding distance of the surface. It accepts 1 hydrogen bond.", "energy_from_the_same_zero_eV": -0.93}, {"binding": "No atom of it is within bonding distance of the surface. It donates 1 hydrogen bond.", "energy_from_the_same_zero_eV": -0.83}], "structure": {"about": "In Å, from the slab's nearest atom, with z along the outward normal.", "cell_ang": [[12.048, 0.0, 0.0], [-0.184, 12.041, 0.0], [0.0, 0.0, 32.0]], "adsorbate": ["S 1.43 -1.35 0.88", "C 2.78 -0.95 -0.20", "C 3.31 -1.88 -1.09", "C 4.37 -1.52 -1.90", "C 4.93 -0.25 -1.81", "C 4.41 0.67 -0.91", "C 3.33 0.33 -0.10", "H 0.93 -2.37 0.17", "H 2.89 -2.88 -1.15", "H 4.77 -2.24 -2.60", "H 5.77 0.02 -2.45", "H 4.85 1.66 -0.83", "H 2.92 1.05 0.59"], "nearest_atoms_of_the_slab": ["H 0.00 0.00 0.00", "O -0.51 -3.93 -0.51", "H -0.59 -4.54 0.23", "O 7.41 -2.09 -2.72", "O 7.35 2.59 -0.90", "O 8.17 1.21 -3.07", "O 6.49 -4.10 -1.29", "O 2.19 -2.93 -4.03", "O 3.19 -5.25 -2.97", "H 7.30 3.53 -1.12", "O -0.75 0.52 -0.37", "O 2.21 2.35 -2.54", "Si 7.66 -2.98 -1.36", "O 1.93 -0.26 -3.61", "H 7.80 -1.12 -0.17", "Si 8.49 1.64 -1.52", "O 8.59 0.30 -0.60", "O 4.37 2.19 -4.66", "O 0.40 2.93 -0.81", "O 6.77 -2.23 -5.43", "Si 2.25 -4.56 -4.11", "O 6.65 3.15 -3.75", "Si 7.87 -2.41 -4.24", "Si 7.90 2.24 -4.28", "Si -1.49 -4.15 -1.79", "O -1.07 -3.01 -2.84", "O 7.60 -2.07 -0.05", "O 6.30 -5.54 -3.52"]}}, "orbital_levels_from_the_vacuum_eV": {"about": "A thin slab's edges differ from a thick crystal's, and may be those of either face. An empty level within 1.2 eV of the vacuum is left out.", "r²SCAN+rVV10": {"clean_slab_over_the_whole_zone": {"highest_filled": -8.15, "lowest_empty": -1.94}, "free_adsorbate": {"highest_filled": -5.56}, "with_the_adsorbate_on_the_mesh": {"highest_filled": -6.12, "lowest_empty": -1.98, "shares_of_those_on_the_adsorbate": [0.93, 0.07]}}, "HSE06": {"clean_slab_over_the_whole_zone": {"highest_filled": -9.09, "lowest_empty": -1.75}, "free_adsorbate": {"highest_filled": -6.02}, "with_the_adsorbate_on_the_mesh": {"highest_filled": -6.54, "lowest_empty": -1.75, "shares_of_those_on_the_adsorbate": [0.93, 0.06]}}}, "runs_below": "They are those on the slab with its adsorbate, and any that ran out of memory. The references' had like inputs, and are left out with their warnings. The first steps were stopped after six on purpose, which the DFT code can call a failure.", "run_times": ["relaxations with a learned potential, and not DFT (114 atoms): 59 s on one shared H100.", "search for poses with the learned potential PET-MAD-S 1.6.0 and D3 (114 atoms): 1,850 s on 16 vCPUs (AMD EPYC).", "r²SCAN+rVV10 first steps from several poses in the DFT code, 3 runs (114 atoms): 113 to 248 s each on 8 vCPUs (AMD EPYC).", "r²SCAN+rVV10 relaxation, 4 runs (114 atoms): 27 to 154 s each on 8 vCPUs (AMD EPYC).", "r²SCAN+rVV10 single point, 3 runs (114 atoms): 168 to 214 s each on 8 vCPUs (AMD EPYC).", "rev-vdW-DF2 and RPBE single points (114 atoms): 29 s on 8 vCPUs (AMD EPYC).", "HSE06 single point (114 atoms): 12 s on one H100.", "ωB97M-V single point (114 atoms): 19 s on one H200."]}